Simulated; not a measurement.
{"formula": "Fe2CrAl", "space_group": "P4mm", "property": "orbital make-up of the electronic states", "method": {"name": "r²SCAN, with Löwdin's projections of the states", "program": "our DFT code", "known_error": "In our tests on 61 crystals, our DFT code and VASP agreed within 0.05 eV on a centre and 1 point on a share nine times in ten, but another choice of orbitals often changes a share by 10 to 60% of itself, and typically moves a centre by 0.1 eV, or by 0.3 for an early metal's d and 0.7 for a metal's p."}, "notes": ["Our DFT code projects the states on free atoms' orbitals, made orthogonal by Löwdin's method, and our own script averages over energy, so counts and shares are approximate.", "A shell's centre is the mean energy of the middle 80% of its filled states, over all its element's atoms, and its marks are the means around their 10% and 90% points. Its count includes its share of the bonds, so a formally empty shell has one too.", "Energies are from the Fermi level, and states are counted down to −12 eV, or −17 for Cr 3d and Al 3p. A shell may have gaps between its marks, so its centre is a mean and needn't be a level. Weight in a distant band can pull a mark far out, and the centre too.", "Densities of states are of both spins, and are converged to about 5%, except beside narrow peaks and in dips. Those at the Fermi level are averaged over about 0.1 eV, so beside a steep edge they take in its tail.", "The rest of the states lies in shells that aren't named, such as most elements' outer s, or in no orbital, as between the atoms. Most metals' empty p shells aren't projected on, so their neighbours' counts and shares take in part of that weight.", "The remaining notes are on the crystal's structure and ground state.", "r²SCAN puts the magnetic metals Cr, Fe and Co too low in energy beside many of their compounds, so one that has been made can seem unstable, most of all where that element is among its competing phases.", "r²SCAN can give a metal moments that are too large, or that the real one lacks, and can choose the wrong order."], "caution": "The crystal's structure or ground state is in some doubt; see the notes after the results.", "values": {"filled_shells": {"Fe 3d": {"electrons_per_atom": 6.8, "centre_eV": -2.88, "lower_mark_eV": -4.6, "upper_mark_eV": -0.9}, "Cr 3d": {"electrons_per_atom": 5.2, "centre_eV": -2.28, "lower_mark_eV": -4.5, "upper_mark_eV": -0.6}, "Al 3p": {"electrons_per_atom": 2.6, "centre_eV": -3.81, "lower_mark_eV": -6.9, "upper_mark_eV": -1.1}}, "states_at_the_fermi_level_per_eV_per_atom": 0.43, "mean_states_per_eV_per_atom_in_ranges_from_the_fermi_level": {"−1.5 to 0 eV": 0.84, "−0.3 to 0 eV": 0.31, "0 to 0.3 eV": 0.77, "0 to 1.5 eV": 0.93}, "shares_at_the_fermi_level_percent": {"Fe 3d": 45, "Cr 3d": 39, "Al 3p": 4, "the rest": 12}, "states_at_the_fermi_level_per_eV_per_atom_of_its_element": {"Fe 3d": 0.38, "Cr 3d": 0.67, "Al 3p": 0.066}}, "structure": {"cell": {"a": 4.061, "c": 2.997}, "sites": [["Fe", "2c", 0.5, 0, 0], ["Cr", "1a", 0, 0, 0.4413], ["Al", "1b", 0.5, 0.5, 0.5101]], "relaxed_in": "r²SCAN", "starting_structure": "a calculated one from the Alexandria database"}, "ground_state": {"method": "r²SCAN", "program": "our DFT code", "energy_above_hull_meV_per_atom": 198, "magnetic_order": "antiferromagnetic"}, "notes_on_the_results": {"notes": ["Within 1.5 eV of the Fermi level the density of states, per eV and atom and averaged over about 0.1 eV, is highest (1.38) at +0.45 eV. It stays above half of that from +0.12 to +0.88 eV. Within 1.5 eV of the Fermi level it is lowest (0.30) at −0.15 eV.", "The remaining notes are on the crystal's structure and ground state.", "The crystal's relaxation began in space group P4/mmm with 4 atoms in the primitive cell, and didn't keep that symmetry.", "Another structure of this formula, one from the Materials Project in space group Fm-3m, lies 21 meV per atom below the crystal."]}, "run_times": {"this_property": ["Our DFT code, r²SCAN single point with density of states (8 atoms, 486 k-points, 2,816-point k-mesh for the density of states, spin-polarised): 74 s on 16 vCPUs (Intel Xeon)."]}}